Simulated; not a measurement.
{"film": "amorphous InGaZnO₄", "defect": "one H in an oxygen vacancy", "method": "Plane-wave PAW DFT in VASP 6.6.1, with the potentials In_d, Ga_d_GW, Zn, O and H, at 450 eV, in a periodic amorphous cell of about 72 metal atoms, made self-consistent at the one k-point (¼, ¼, ¼). Each run begins with a rough one in PBEsol, which in a charged cell gives a BRMIX warning, as it starts from neutral atoms. Every run is a single point at a structure that r²SCAN relaxed in our DFT code, in a cell that a learned potential had quenched. A defect's structure is a minimum from a search about one site. It needn't be the lowest there, nor its charge the stable one. The cell has one defect for about 100 O, and a uniform background cancels any charge. Its O are matched to the perfect film's by the least movement, which also names any vacant site, and a distance from the defect is from the nearest of that site and its H. r²SCAN and LAK are meta-GGAs, and HSE06 is a screened hybrid. A shift is a core electron's binding energy, as XPS sees it, less its element's mean in the perfect cell. An initial-state shift has no hole, and is that of the depth of r²SCAN's 1s level, for the metals too. A shift with the hole comes from the cost in total energy of taking an electron from one atom's O 1s, In 3d, Ga 2p or Zn 2p shell and out of the cell, while the valence electrons relax, without spin, and the atoms and the other core electrons are held. That cost less the 1s level's depth is set against its mean over eight O, or two atoms of that metal, drawn at random from the perfect cell, and the difference is added to the initial-state shift. A defect's cell is aligned with the perfect one on the levels of the half of the atoms that lie furthest from the defect. The atoms described are any hydroxyl's O, the nearest metal to any H on metal and, where electrons are trapped, the nearby metal or pair of metals whose spheres gain most s electrons in r²SCAN. Beside an H, those must also match the metals that hold the electrons in our DFT code. If that leaves no O or no metal, the most changed one is added, which is that within 4 Å whose 1s level the defect moves most, up or down. In, Ga and Zn count as bonded to O within 2.65, 2.35 and 2.5 Å, and to H within 2.45, 2.2 and 2.25, and H to O within 1.3.", "film's_making": "The film is modelled by 8 cubic, periodic and stoichiometric cells of 168 atoms, with no surface and no hydrogen of their own. A learned potential cooled each from a melt, at 10 K/ps from 1,900 to 700 K, at no pressure. r²SCAN relaxed the cells to zero pressure, though a cube keeps a shear stress of about 1 GPa, and aged them: it put a vacancy (neutral, and +2) or a proton at each O, or a hydride beside each metal atom, relaxed, undid that and relaxed again, and kept any form that was over 0.04 eV lower with no O–O or metal–metal bond. A wider search can still find lower ones. A sputtered or ALD film isn't made so, and its structure may differ.", "known_errors": "An initial-state shift can have the wrong sign beside a defect: in our first 450 or so defects, r²SCAN's hole added 0.4 to 1.0 eV at a hydroxyl, and took 0.3 to 1.0 eV from a metal with trapped electrons, 0.2 ± 0.1 from a hydride's metal and 0.1 ± 0.2 from an O beside a vacancy. Beside a charged defect that was alone, with no free carriers, the shifts would be roughly 0.2 eV higher for each positive charge and lower for each negative one, which can be 100% of them, and that isn't added. The few drawn atoms leave the zero of the shifts with a hole unsure by about 0.04 eV, or 8% of a shift of 0.5 eV. In five defects' cells, a cutoff of 600 eV or four k-points moved r²SCAN's shifts by at most 0.01 eV, or 2% of their mean size. Between gases, such shifts were within about 5% of those of PySCF with all electrons, though each metal had only two or three gases. No larger cell was tried, and no second code has repeated a film.", "lab_check": "Against hydroxyls' measured O 1s shifts in eight crystalline hydroxides and oxyhydroxides, r²SCAN's were 14% (0.16 eV) off on average, mostly too small, which passes our bar of 25%. LAK's and HSE06's were 12% off. In amorphous InGaZnO₄, ZnGa₂O₄ and ZnAl₂O₄, seven separations of O 1s from a metal's line, less the same in that metal's own oxide, were 92% (0.23 eV) off in r²SCAN, which misses that bar, though the sources themselves scatter by 0.1 to 0.3 eV. The shifts of metal–metal bonds in GaSe and InSe had the right sign and were 33% too small, but are too few for a test. No shift at a vacancy or a hydride was checked.", "series": "XPS shifts: single H atoms in oxygen vacancies in amorphous InGaZnO₄", "cell": {"name": "cell 5, site 92", "atoms_with_no_defect": "In24 Ga24 Zn24 O96", "side_Å": 12.84, "film's_density_g/cm³": 5.84}, "charge": "−1", "hydrogen_is": "H on metal", "metals_about_the_vacant_site_in_the_perfect_film": "In3Ga", "atoms_within_4_Å_of_the_defect_or_described_below,_by_their_numbers_in_this_cell,_xyz_in_Å": "the vacant site: 2.98 0.43 -1.51; H 167: 0.00 0.00 0.00; Ga 32: 1.85 -0.49 -1.31; In 4: -1.19 -0.99 0.93; O 117: 2.08 0.94 0.03; Zn 62: 4.12 -0.91 -2.11; Ga 47: 2.85 2.53 -0.83; In 12: 0.52 1.65 1.44; In 23: -1.25 1.23 -1.57; O 76: 0.45 0.29 -2.39; O 152: -2.47 0.52 -0.04; O 77: 1.36 -2.30 -0.77; O 105: -0.80 2.66 0.06; O 135: 0.56 -1.82 2.03; O 165: -1.24 0.96 2.34; O 85: -1.86 -2.15 -0.86; O 113: 4.48 3.10 -1.34; O 139: 4.71 0.61 1.19; Zn 65: 3.02 -0.19 1.67; O 146: 1.44 3.30 -1.73; Ga 28: 1.00 0.60 -4.12; O 147: 2.06 2.04 -4.28; O 164: 5.96 -0.48 -2.84; O 83: 5.20 -2.11 -0.94; O 140: 3.62 -2.43 -3.30; O 142: 1.73 0.54 2.93; O 125: 4.94 1.86 -4.01; Zn 58: -2.49 2.11 1.32; Zn 66: -0.28 -3.47 -0.95; O 154: 3.07 3.25 0.88; Zn 53: 2.07 -2.89 1.10; O 98: -2.58 -1.55 2.39; Ga 31: 0.92 -1.06 3.66; Ga 42: -2.51 -1.65 -2.58; In 9: 5.69 -1.23 0.89", "about_this_form": ["A wider search in r²SCAN has since found a lower form at this site and charge.", "Its H is bonded as at charge +1, and metals nearby trap the two further electrons. Except in Ga-rich films with no In, such forms nearly always lie over their site's form at +1 in HSE06, even with the Fermi level at the conduction edge."], "atoms": [{"line": "O 1s of atom 146", "is": "the most changed O within 4 Å", "neighbours_(and_how_many_O_each_metal_has)": "Ga at 1.84 Å (4 O), In at 2.12 Å (5 O), In at 2.16 Å (5 O)", "from_the_defect_Å": 3.27, "in_the_perfect_film": "Ga at 1.90 Å (4 O), In at 2.18 Å (5 O), In at 2.23 Å (6 O), In at 2.56 Å (6 O)", "moved_from_there_Å": 0.36, "initial-state_shift_in_r²SCAN_eV": -0.01, "of_which_the_change_from_the_perfect_film_eV": -0.47, "shift_with_the_hole_eV": {"r²SCAN": -0.08, "LAK": -0.05, "HSE06": -0.06}}, {"line": "In 3d of atom 4", "is": "the nearest metal to an H on metal", "neighbours": "O at 2.10, 2.20, 2.23, 2.24 and 2.41 Å; H at 1.80 Å; nearest metal Zn at 3.09 Å", "from_the_defect_Å": 1.8, "in_the_perfect_film": "O at 2.13, 2.17, 2.18, 2.21, 2.25 and 2.27 Å; nearest metal Zn at 3.05 Å", "moved_from_there_Å": 0.17, "initial-state_shift_in_r²SCAN_eV": -0.07, "of_which_the_change_from_the_perfect_film_eV": 0.16, "shift_with_the_hole_eV": {"r²SCAN": -0.29, "LAK": -0.28, "HSE06": -0.33}}, {"line": "Ga 2p of atom 32", "is": "a metal with a share of the trapped electrons", "neighbours": "O at 1.94, 1.95 and 1.97 Å; nearest metal Zn at 2.44 Å", "from_the_defect_Å": 1.47, "in_the_perfect_film": "O at 1.83, 1.83, 1.85 and 1.89 Å; nearest metal Zn at 3.04 Å", "moved_from_there_Å": 0.44, "s_electrons_gained_in_r²SCAN": 0.11, "initial-state_shift_in_r²SCAN_eV": 0.24, "of_which_the_change_from_the_perfect_film_eV": -0.08, "shift_with_the_hole_eV": {"r²SCAN": -0.23, "LAK": -0.26, "HSE06": -0.28}}, {"line": "Zn 2p of atom 62", "is": "a metal with a share of the trapped electrons", "neighbours": "O at 1.99, 2.00 and 2.02 Å; nearest metal Ga at 2.44 Å", "from_the_defect_Å": 1.86, "in_the_perfect_film": "O at 1.93, 1.95, 1.96 and 1.96 Å; nearest metal Ga at 2.98 Å", "moved_from_there_Å": 0.23, "s_electrons_gained_in_r²SCAN": 0.08, "initial-state_shift_in_r²SCAN_eV": 0.41, "of_which_the_change_from_the_perfect_film_eV": 0.5, "shift_with_the_hole_eV": {"r²SCAN": -0.41, "LAK": -0.51, "HSE06": -0.47}}], "other_atoms_within_4_Å": {"columns": "the atom (and its neighbours), its distance from the defect in Å, its initial-state shift in r²SCAN, and the change in that from the perfect film, in eV", "rows": ["O 117 (InGa2Zn, was In3Ga) 1.86 0.48 0.29", "Ga 47 (4 O) 2.21 0.06 -0.03", "In 12 (5 O and 1 H, was 6 O) 2.25 0.25 0.37", "In 23 (5 O and 1 H, was 6 O) 2.35 0.62 0.20", "O 76 (InGa2) 2.45 0.52 0.09", "O 152 (In3Zn) 2.53 -0.60 -0.10", "O 77 (GaZn3) 2.78 0.00 -0.45", "O 105 (In3Zn) 2.78 0.38 0.26", "O 135 (InGaZn) 2.78 -0.45 -0.12", "O 165 (In2Zn2) 2.81 -0.62 -0.06", "O 85 (InGaZn2) 2.97 0.11 0.08", "O 113 (In2Ga) 3.07 -0.80 -0.22", "O 139 (InGaZn) 3.21 -0.07 -0.11", "Zn 65 (4 O) 3.24 0.59 -0.15", "Ga 28 (4 O) 3.28 0.03 0.00", "O 147 (In2Ga) 3.34 -0.01 -0.18", "O 164 (InGaZn) 3.39 -0.23 -0.09", "O 83 (In2GaZn) 3.42 -0.55 -0.12", "O 140 (GaZn3) 3.43 -0.30 -0.26", "O 142 (In2GaZn) 3.44 0.71 0.03", "O 125 (In2Ga) 3.48 -0.28 -0.13", "Zn 58 (5 O) 3.53 -0.06 0.02", "Zn 66 (5 O) 3.60 0.10 0.03", "O 154 (Ga3, was InGa2) 3.70 -0.15 -0.40", "Zn 53 (5 O) 3.72 0.07 -0.18", "O 98 (InZn3) 3.85 0.12 0.10", "Ga 31 (4 O) 3.91 -0.40 -0.31", "Ga 42 (4 O) 3.96 -0.16 0.03", "In 9 (6 O) 3.98 -0.26 -0.26"]}, "initial-state_shifts_in_r²SCAN_of_the_cell's_95_O": {"mean_change_from_the_perfect_film_of_the_19_within_4_Å_eV": -0.1, "greatest_eV": {"here": 0.71, "at_the_same_sites_in_the_perfect_film": 0.68}, "number_over_+0.8_eV": {"here": 0, "at_the_same_sites_in_the_perfect_film": 0}}, "rough_addition_to_the_shifts_beside_the_defect_if_it_were_alone,_with_no_background_or_free_carriers,_as_a_point_charge_in_the_film's_calculated_static_permittivity_eV": -0.2, "mean_seconds_for_one_hole_on_16_vCPUs,_with_the_last_two_starting_from_r²SCAN's_orbitals": {"the start in PBEsol": 263, "r²SCAN": 453, "LAK": 550, "HSE06": 2848}, "run_times": ["r²SCAN ground state, with core levels and field gradients, in VASP, 2 runs (168 atoms): 502 to 553 s each on 16 vCPUs (AMD EPYC).", "single points with a core hole in r²SCAN, then LAK, then HSE06, in VASP, 4 runs (168 atoms): 3,710 to 4,639 s each on 16 vCPUs (AMD EPYC, Intel Xeon).", "LAK ground state, with core levels and field gradients, in VASP (168 atoms): 1,235 s on 16 vCPUs (Intel Xeon).", "HSE06 ground state, with core levels and field gradients, in VASP (168 atoms): 3,671 s on 16 vCPUs (AMD EPYC)."]}